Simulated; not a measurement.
{"material": "amorphous C₇₀H₃₀ at 2.146 g/cm³", "nominal_atomic_percent": {"C": 70.0, "H": 30.0}, "how_its_cells_were_made": "Learned potentials (NEPs) cooled 6 melts of about 127 atoms (starting temperature 4000 K) at 35 to 140 K/ps, at the stated density. Of several coolings of each, the amorphous one of lowest energy was annealed by the learned potential PET-MAD. The amorphous ones were 5 from NEP89. VASP, in r²SCAN+rVV10 without spin, then relaxed each glass's atoms at 0 K. Springs hindered gas molecules from forming while it was hot. The density is an input. So fast a quench leaves far more dangling bonds than a real film has, and the composition may really crystallise or unmix.", "remarks": ["Some of these results are doubtful; see the notes after them."], "cell": "Number 4 of 5. One cell's values scatter about the glass's.", "atoms_in_the_cell": {"C": 89, "H": 38}, "structure": {"method": "A learned potential's quench, last relaxed in r²SCAN+rVV10 by our DFT code.", "cubic_cell_side_angstrom": 9.498, "positions_angstrom": {"C": [[2.86, 0.65, 4.26], [7.49, 2.64, 3.42], [7.95, 6.92, 1.36], [0.4, 1.57, 0.26], [6.37, 5.84, 7.44], [3.74, 7.35, 2.03], [8.56, 0.96, 0.37], [3.19, 3.32, 0.32], [7.82, 3.58, 7.26], [4.0, 6.59, 6.83], [6.67, 4.28, 0.33], [4.02, 3.85, 2.83], [1.05, 7.91, 6.89], [1.84, 0.12, 2.05], [0.51, 4.05, 6.04], [3.21, 0.22, 2.81], [2.34, 5.75, 5.83], [5.45, 6.16, 3.25], [0.83, 2.51, 3.57], [6.03, 0.25, 3.4], [3.79, 2.88, 6.02], [5.62, 3.43, 9.19], [8.26, 3.83, 3.53], [6.79, 1.31, 6.75], [7.92, 8.61, 4.33], [7.46, 8.25, 0.9], [6.28, 8.95, 8.28], [6.01, 7.37, 3.6], [5.3, 3.57, 7.88], [4.02, 3.08, 7.42], [4.64, 2.81, 0.56], [4.36, 6.16, 2.39], [4.62, 1.34, 0.92], [6.5, 8.17, 9.44], [1.61, 8.22, 1.35], [1.04, 7.06, 8.05], [1.6, 2.77, 7.9], [2.56, 2.74, 5.47], [5.34, 3.82, 3.38], [8.86, 6.32, 0.31], [5.33, 8.53, 3.29], [7.69, 1.55, 8.91], [0.04, 1.4, 3.31], [3.5, 7.87, 6.26], [2.15, 8.45, 6.21], [4.09, 1.38, 2.4], [8.36, 9.29, 1.07], [3.1, 4.84, 0.75], [0.76, 9.11, 4.37], [1.34, 5.06, 5.28], [3.48, 6.59, 5.39], [8.93, 4.59, 6.94], [1.36, 2.8, 6.41], [7.4, 0.24, 3.7], [7.97, 6.2, 4.35], [1.08, 4.96, 3.8], [6.09, 4.97, 3.56], [6.85, 0.8, 8.01], [7.49, 5.0, 3.85], [2.79, 7.38, 0.9], [0.2, 3.76, 3.55], [5.38, 6.77, 7.29], [9.2, 4.89, 0.53], [9.15, 8.65, 4.99], [8.15, 1.42, 3.46], [8.12, 3.8, 0.3], [3.2, 2.6, 2.69], [4.05, 8.49, 2.72], [2.07, 6.19, 8.37], [2.89, 2.96, 8.37], [7.6, 2.45, 6.27], [2.31, 2.65, 1.41], [2.57, 6.0, 0.21], [2.87, 5.7, 7.25], [7.24, 7.38, 4.25], [1.72, 1.26, 0.96], [5.57, 8.23, 7.33], [1.96, 9.28, 5.06], [8.34, 2.87, 8.55], [6.37, 4.34, 7.14], [0.73, 0.19, 3.05], [4.68, 8.82, 6.29], [9.39, 7.16, 8.89], [6.06, 2.62, 3.37], [0.4, 2.46, 8.69], [3.75, 4.95, 2.03], [2.31, 2.23, 4.01], [9.21, 8.34, 6.43], [5.38, 1.43, 3.15]], "H": [[8.93, 9.29, 6.92], [3.31, 7.95, 0.11], [0.0, 4.82, 1.58], [6.3, 0.76, 5.96], [0.59, 4.62, 9.48], [3.26, 4.73, 7.44], [4.67, 2.83, 5.4], [0.76, 1.91, 6.18], [8.99, 6.29, 4.69], [3.79, 0.84, 4.77], [4.34, 0.31, 6.6], [6.41, 4.42, 1.38], [0.66, 5.87, 3.36], [4.98, 3.2, 1.48], [8.51, 5.43, 6.4], [7.11, 2.85, 5.4], [8.23, 3.12, 1.15], [9.36, 3.63, 5.3], [0.98, 8.45, 0.5], [4.06, 0.69, 0.25], [6.18, 4.3, 6.06], [7.15, 6.24, 1.62], [8.57, 7.01, 2.26], [2.35, 0.92, 0.13], [2.02, 4.81, 3.28], [8.9, 8.12, 8.81], [5.63, 0.95, 0.93], [8.54, 2.02, 5.9], [7.32, 6.25, 7.75], [6.62, 5.26, 9.37], [5.93, 7.25, 9.46], [3.99, 6.53, 4.46], [8.42, 7.65, 6.72], [9.11, 9.07, 1.84], [5.17, 8.92, 5.33], [1.02, 7.61, 2.03], [1.46, 3.31, 1.57], [9.32, 4.99, 7.86]]}}, "density": {"method": "It's an input.", "g_per_cm3": 2.15}, "pressure": {"method": "The static pressure at that density, in r²SCAN+rVV10 by our DFT code.", "known_error": "It was within 1.5 GPa of VASP's in 19 films. It depends on the quench, and isn't a prediction of a deposited film's stress.", "gpa": 7.9}, "thermal_conductivity": {"method": "Calculated by the harmonic theory of Allen and Feldman, in r²SCAN+rVV10 without spin, by our plane-wave PAW DFT code. That relaxed the cell's atoms again at its volume, to 0.003 eV/Å, and found its force constants by perturbation theory, at 500 eV and the k-point (¼, ¼, ¼). They were interpolated to 4×4×4 wavevectors. The long-ranged forces of the Born charges are left out in this cell, where the filled and empty levels at that k-point, which may be a defect's, lie within 0.5 eV, and the levels there are smeared by 0.05 eV. A mode's diffusivity sums its couplings to the others by the heat flux, and we gave that sum's delta function a Gaussian's standard deviation of 2.7 meV, which is four spacings of the lower half of the modes. The modes have Bose–Einstein statistics, and the structure is frozen at every temperature. Anharmonicity, the long free paths of sound waves, any electrons' heat and a film's interfaces are left out.", "known_error": "It failed its check, and can read far too low. For 17 films of silicon nitride, silicon and carbon at room temperature, it gave a median 0.7 of the measured value, and 0.4 to 1.0 for eight in ten. It told them apart no better than one constant does. Hydrogenated silicon came out at a third of the measured value, and a bulk diamond-like carbon at under a tenth. Three carbon films read 0.8 to 1.5 at room temperature, and 0.4 to 0.9 at 100 K.", "cautions": ["Some of these results are doubtful; see the notes after them."], "at_300_k_w_per_m_k": 1.54, "along_x_y_and_z_at_300_k_w_per_m_k": [1.71, 1.98, 0.92], "by_temperature_w_per_m_k": {"100 K": 0.418, "150 K": 0.731, "200 K": 1.03, "250 K": 1.31, "300 K": 1.54, "400 K": 1.9, "500 K": 2.14, "600 K": 2.32}, "notes_on_the_results": {"cautions": ["In this cell, halving or doubling the Gaussian changes the value at 100 K by 18%."]}}, "notes_on_the_results": {"remarks": ["1 of the 6 melts ended with crystallites or stacked layers, and is left out."]}, "run_times": ["r²SCAN+rVV10 relaxation, perturbation theory and Allen–Feldman sums in our DFT code (127 atoms): 441 s on 16 vCPUs (AMD EPYC)."]}